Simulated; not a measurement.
{"formula": "NaGaS2", "space_group": "I-42d", "property": "effective masses", "method": {"name": "r²SCAN without spin–orbit coupling or phonons, as the bare bands' conductivity masses, averaged over each edge's carriers at 300 K", "program": "The DFT code and BoltzTraP2 26.3.1", "known_error": "In our tests against HSE06 with spin–orbit coupling, r²SCAN's mean masses were 8% off for the electrons of 12 semiconductors and 13% off for the holes of nine, which were mostly too light."}, "notes": ["A carrier's mass is the harmonic mean over directions.", "The distance to the next band is the least at one k-point, among the states within 0.1 eV of the edge.", "The remaining notes are on the crystal's structure and ground state.", "The gap in r²SCAN is typically 20 to 30% too narrow, by our tests."], "values": {"electron_mass_mₑ": 0.32, "electron_masses_by_direction_mₑ": {"in the ab plane": 0.32, "along c": 0.33}, "electron_density_of_states_mass_mₑ": 0.31, "effective_density_of_conduction_states_at_300_K_per_cm3": 4.4e+18, "conduction_bottom_at": "Γ", "distance_to_the_next_conduction_band_eV": 1.03, "hole_mass_mₑ": 0.86, "hole_masses_by_direction_mₑ": {"in the ab plane": 1.2, "along c": 0.52}, "hole_density_of_states_mass_mₑ": 0.86, "effective_density_of_valence_states_at_300_K_per_cm3": 2e+19, "valence_top_at": "Γ", "distance_to_the_next_valence_band_eV": 0.42}, "structure": {"cell": {"a": 6.329, "c": 9.085}, "sites": [["Na", "4a", 0, 0, 0], ["Ga", "4b", 0, 0, 0.5], ["S", "8d", 0.3129, 0.25, 0.125]], "relaxed_in": "r²SCAN", "starting_structure": "a calculated one, made by putting other elements into a structure from the Materials Project or the Crystallography Open Database and relaxing it with the learned potential PET-OMat"}, "ground_state": {"method": "r²SCAN", "program": "dft", "energy_above_hull_meV_per_atom": 0, "magnetic_order": "none"}, "run_times": {"this_property": ["r²SCAN single point with band energies, 4 runs (8 atoms, 75 k-points): from 8 s (bands at 29 k-points) to 17 s (bands at 100 k-points) on 4 vCPUs, summing to 47 s.", "r²SCAN single point with band energies, 2 runs (8 atoms, 75 k-points, bands at 320 k-points): 11 s each on 16 vCPUs.", "BoltzTraP2, band interpolation and Boltzmann transport (8 atoms, 4 bands, 231 irreducible k-points): 11 s on 4 vCPUs (Intel Xeon).", "Together these used 9.7 vCPU-minutes."]}}